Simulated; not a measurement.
{"formula": "Ca5Ge4", "space_group": "C2/m", "property": "vacancy", "of": {"defect": "Ca vacancy", "site": ["Ca", "2a", 0, 0, 0], "charge": 0}, "method": {"name": "r²SCAN supercell, relaxed in a fixed cell", "program": "dft", "known_error": "In 25 pure metals the vacancy's energy was 0.3 eV from the measured one on average and up to 1.1 eV off; no alloy or metallic compound was checked, and of magnetic compounds only two oxides, whose O vacancies were 0.3 and 0.9 eV too high."}, "notes": ["It is in a supercell of 54 atoms that repeats every 10.7 Å.", "Its cell was run without spin, so no moment was looked for.", "In the compound the chemical potential of Ca is at most its element's, and wherever it is lower, the vacancy costs less by as much.", "An element's sites are numbered in the order in which the structure lists them."], "structure": {"cell": {"a": 10.748, "b": 4.591, "c": 10.059, "beta": 111.4}, "sites": [["Ca", "2a", 0, 0, 0], ["Ca", "4i", 0.099, 0, 0.3946], ["Ca", "4i", 0.2412, 0, 0.8231], ["Ge", "4i", 0.3867, 0, 0.3902], ["Ge", "4i", 0.4519, 0, 0.1675]], "relaxed_in": "r²SCAN", "starting_structure": "a calculated one from the Alexandria database"}, "values": {"formation_energy_with_its_atom_put_in_its_element_eV": 0.96, "the_same_with_no_atom_moved_eV": 1.35, "element_as": "fcc Ca (space group Fm-3m)", "change_of_net_moment_muB": null}, "ground_state": {"method": "r²SCAN", "program": "dft", "energy_above_hull_meV_per_atom": 30, "magnetic_order": "none"}, "notes_on_the_results": {"notes": ["Of the sites that DFT relaxed, the cheapest is Ca1.", "Relaxing moves the nearest atoms: 4 Ge by 0.04 Å outwards on average; 4 Ca by 0.22 Å inwards on average.", "A learned potential (PET-OMat) gave DFT its first guesses, and found no other low minimum by pushing the atoms around this vacancy. Also relaxed: Ca3, 0.44 eV higher (its largest move is Ca's 0.91 Å). A further site was relaxed only with that potential, which puts Ca2 higher, though it can misrank them."]}, "run_times": {"this_property": ["The learned potential PET-OMat, relaxations of a supercell with a vacancy (53 atoms, 3 defect positions): 38 s on 16 vCPUs (AMD EPYC).", "r²SCAN relaxation in a fixed cell, 4 runs (12 k-points): from 2.5 min (54 atoms, 4 steps) to 9.5 min (53 atoms, 9 steps) on 16 vCPUs, summing to 19 min.", "r²SCAN single point, 4 runs: from 37 s (53 atoms, 12 k-points) to 3.2 min (53 atoms, 105 k-points) on 16 vCPUs (Intel Xeon), summing to 5.6 min.", "r²SCAN single point (9 atoms, 72 k-points): 11 s on 4 vCPUs (Intel Xeon).", "Together these used 6.8 vCPU-hours.", "Its runs, timed or not, include those on the perfect crystal, but not any shared ones behind its element's energy."]}}